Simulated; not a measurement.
{"formula": "LiTlThCl6", "space_group": "P-31c", "property": "orbital make-up of the electronic states", "method": {"name": "r²SCAN+rVV10, with Löwdin's projections of the states", "program": "our DFT code", "known_error": "In our tests on 61 crystals, our DFT code and VASP agreed within 0.05 eV on a centre and 1 point on a share nine times in ten, but another choice of orbitals often changes a share by 10 to 60% of itself, and typically moves a centre by 0.1 eV, or by 0.3 for an early metal's d and 0.7 for a metal's p."}, "notes": ["Our DFT code projects the states on free atoms' orbitals, made orthogonal by Löwdin's method, and our own script averages over energy, so counts and shares are approximate.", "A shell's centre is the mean energy of the middle 80% of its filled states, over all its element's atoms, and its marks are the means around their 10% and 90% points. Its count includes its share of the bonds, so a formally empty shell has one too.", "Energies are from the valence-band top, and states are counted down to −12 eV, or −17 for Tl 6s, Tl 6p, Th 6d and Cl 3p. A shell may have gaps between its marks, so its centre is a mean and needn't be a level. Weight in a distant band can pull a mark far out, and the centre too.", "The shares of the highest filled and the lowest empty state are means over any states that are degenerate with them. Those within 0.3 eV can differ, since a flatter band nearby can outweigh that state.", "In reality the 5f states of Th are much changed by spin–orbit coupling and by correlation, which are left out, so their figures are only a rough guide.", "The rest of the states lies in shells that aren't named, such as most elements' outer s, or in no orbital, as between the atoms. Most metals' empty p shells aren't projected on, so their neighbours' counts and shares take in part of that weight.", "The d shell of Th is wide enough to take in part of the neighbours' states, so its weight in the filled states can be too high.", "The f shell of Th is empty in the free atom, so its count is mixed in from other states, and its weight in the filled states depends much on the projection.", "r²SCAN puts the empty f levels of Th too low, so their share of the lowest empty states can be too high.", "These states are calculated without spin–orbit coupling, which would split Th 5f, Th 6d and Tl 6p.", "The remaining notes are on the crystal's structure and ground state.", "Without spin–orbit coupling, the gap in r²SCAN+rVV10 of a halide of Tl or Pb is typically about 10% too narrow.", "With spin–orbit coupling a gap in r²SCAN+rVV10 is usually too narrow, so it needn't be nearer the real one than the gap without."], "values": {"filled_shells": {"Tl 6s": {"electrons_per_atom": 2.0, "centre_eV": -2.7, "lower_mark_eV": -4.2, "upper_mark_eV": -0.3}, "Tl 6p": {"electrons_per_atom": 0.7, "centre_eV": null, "lower_mark_eV": null, "upper_mark_eV": -1.5}, "Th 6d": {"electrons_per_atom": 2.0, "centre_eV": null, "lower_mark_eV": null, "upper_mark_eV": -1.7}, "Th 5f": {"electrons_per_atom": 0.6, "centre_eV": -1.6, "lower_mark_eV": -2.4, "upper_mark_eV": -1.0}, "Cl 3p": {"electrons_per_atom": 5.4, "centre_eV": -1.92, "lower_mark_eV": -3.1, "upper_mark_eV": -1.1}}, "shares_within_0.3_eV_of_the_valence_band_top_percent": {"Cl 3p": 61, "Tl 6s": 33, "Th 5f": 2, "Th 6d": 1, "the rest": 2}, "shares_within_0.3_eV_of_the_conduction_band_bottom_percent": {"Th 5f": 93, "Cl 3p": 2, "Tl 6p": 2, "Th 6d": 1, "the rest": 2}, "shares_of_the_highest_filled_state_percent": {"Cl 3p": 63, "Tl 6s": 32, "Th 5f": 3, "the rest": 2}, "shares_of_the_lowest_empty_state_percent": {"Th 5f": 95, "Tl 6p": 4, "the rest": 1}}, "structure": {"cell": {"a": 6.832, "c": 13.502}, "sites": [["Li", "2c", "1/3", "2/3", 0.25], ["Tl", "2b", 0, 0, 0], ["Th", "2d", "2/3", "1/3", 0.25], ["Cl", "12i", 0.0123, 0.3782, 0.1378]], "relaxed_in": "r²SCAN+rVV10", "starting_structure": "a calculated one from the Alexandria database"}, "ground_state": {"method": "r²SCAN+rVV10", "program": "our DFT code", "energy_above_hull_meV_per_atom": 64, "magnetic_order": "none"}, "notes_on_the_results": {"notes": ["Part of Tl 6p lies far down, among the s bands, which pull its lower mark down to −14.0 eV, and can pull its centre too, which comes out at −4.45 eV, so neither is given as a value.", "Part of Th 6d lies far down, among the s bands, which pull its lower mark down to −14.2 eV, and can pull its centre too, which comes out at −4.41 eV, so neither is given as a value."]}, "run_times": {"this_property": ["Our DFT code, r²SCAN+rVV10 single point with density of states (18 atoms, 75 k-points, 400-point k-mesh for the density of states): 49 s on 16 vCPUs (Intel Xeon)."]}}